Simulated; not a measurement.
{"formula": "DyMg2Cu9", "space_group": "P6_3/mmc", "property": "orbital make-up of the electronic states", "method": {"name": "r²SCAN, with Löwdin's projections of the states", "program": "our DFT code", "known_error": "In our tests on 61 crystals, our DFT code and VASP agreed within 0.05 eV on a centre and 1 point on a share nine times in ten, but another choice of orbitals often changes a share by 10 to 60% of itself, and typically moves a centre by 0.1 eV, or by 0.3 for an early metal's d and 0.7 for a metal's p."}, "notes": ["Our DFT code projects the states on free atoms' orbitals, made orthogonal by Löwdin's method, and our own script averages over energy, so counts and shares are approximate.", "A shell's centre is the mean energy of the middle 80% of its filled states, over all its element's atoms, and its marks are the means around their 10% and 90% points. Its count includes its share of the bonds, so a formally empty shell has one too.", "Energies are from the Fermi level, and states are counted down to −12 eV, or −17 for Dy 5d. A shell may have gaps between its marks, so its centre is a mean and needn't be a level. Weight in a distant band can pull a mark far out, and the centre too.", "Densities of states are of both spins, and are converged to about 5%, except beside narrow peaks and in dips. Those at the Fermi level are averaged over about 0.1 eV, so beside a steep edge they take in its tail.", "The d shell of Dy is wide enough to take in part of the neighbours' states, so its weight in the filled states and at the Fermi level can be too high.", "The remaining notes are on the crystal's structure and ground state.", "Dy is calculated as trivalent, with its 4f electrons held in the core, so their moment and levels are left out. Its PAW file is pslibrary's, regenerated with an added f projector that was set by agreement with VASP."], "caution": "Some of these results are doubtful; see the notes after them.", "values": {"filled_shells": {"Dy 5d": {"electrons_per_atom": 2.5, "centre_eV": -2.86, "lower_mark_eV": -5.7, "upper_mark_eV": -0.2}, "Cu 3d": {"electrons_per_atom": 9.8, "centre_eV": -3.21, "lower_mark_eV": -4.5, "upper_mark_eV": -2.1}}, "states_at_the_fermi_level_per_eV_per_atom": 0.37, "mean_states_per_eV_per_atom_in_ranges_from_the_fermi_level": {"−1.5 to 0 eV": 0.37, "−0.3 to 0 eV": 0.43, "0 to 0.3 eV": 0.43, "0 to 1.5 eV": 0.36}, "shares_at_the_fermi_level_percent": {"Dy 5d": 20, "Cu 3d": 20, "the rest": 60}, "states_at_the_fermi_level_per_eV_per_atom_of_its_element": {"Dy 5d": 0.91, "Cu 3d": 0.1}}, "structure": {"cell": {"a": 4.955, "c": 16.019}, "sites": [["Dy", "2c", "1/3", "2/3", 0.25], ["Mg", "4f", "1/3", "2/3", 0.0325], ["Cu", "2a", 0, 0, 0], ["Cu", "2b", 0, 0, 0.25], ["Cu", "2d", "1/3", "2/3", 0.75], ["Cu", "12k", 0.1678, 0.3356, 0.6235]], "relaxed_in": "r²SCAN", "starting_structure": "a calculated one from the Materials Project"}, "ground_state": {"method": "r²SCAN", "program": "our DFT code", "energy_above_hull_meV_per_atom": 0, "magnetic_order_without_4f_moments": "none"}, "notes_on_the_results": {"notes": ["Within 1.5 eV of the Fermi level the density of states, per eV and atom and averaged over about 0.1 eV, is highest (0.49) at +0.20 eV. Within 1.5 eV of the Fermi level it is lowest (0.19) at the upper end of that range.", "The rest of the states lies in shells that aren't named, such as most elements' outer s, or in no orbital, as between the atoms. At the Fermi level it is so large that the named shells are a poor description. Most metals' empty p shells aren't projected on, so their neighbours' counts and shares take in part of that weight."]}, "run_times": {"this_property": ["Our DFT code, r²SCAN single point with density of states (24 atoms, 192 k-points, 900-point k-mesh for the density of states): 44 s on 16 vCPUs (AMD EPYC)."]}}